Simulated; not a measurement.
{"formula": "HfTa2C3", "space_group": "Immm", "property": "electron–phonon coupling and superconductivity", "method": {"name": "Harmonic phonons and their coupling to the electrons by linear response in r²SCAN, without spin–orbit coupling, and then the isotropic Eliashberg equations, with an assumed μ* of 0.13, the conventional value (arXiv:cond-mat/9604124), which we take at the phonons' root mean square energy", "program": "dft", "known_error": "In our tests on 39 superconductors it gave 0.3 to 5.5 times the measured transition temperature, and typically 1.3 times, on 20 its λ was typically 1.5 times the value inferred from experiment, and a few metals that hardly superconduct, or don't, got transitions of up to 12 K."}, "notes": ["The mesh of phonons stands for a supercell 11 Å wide. The electrons' smearing of 0.4 eV, with which the phonons were calculated, can hide a weak charge-density wave. For the sums over the Fermi surface, the phonons and their coupling were interpolated onto a much denser mesh.", "Spin–orbit coupling is left out, which may matter with Ta.", "Our own script gets the gap at 0 K, which is Δ and not 2Δ, from the isotropic transition by Mitrović's fit, the coherence length from that gap, and the penetration depth from λ and the plasma energy, as means over directions for a crystal without defects."], "caution": "Some of these results are doubtful; see the notes after them.", "values": {"electron_phonon_coupling_lambda": 0.66, "lambda_by_the_element_that_moves": {"Hf": 0.13, "Ta": 0.35, "C": 0.19}, "three_lowest_branches_share_of_lambda_percent": 38, "most_strongly_coupled_share_of_the_zone_that_gives_half_of_lambda_percent": 39, "superconducting_temperature_K": 5.2, "superconducting_temperature_at_other_mu_star_K": {"0.10": 7.3, "0.16": 3.6}, "superconducting_temperature_anisotropic_K": 5.3, "superconducting_temperature_by_mcmillans_formula_K": 6.3, "superconducting_temperature_by_allen_and_dynes_formula_K": 6.5, "superconducting_gap_meV": 0.8, "gap_spread_percent": 29, "london_penetration_depth_nm": 37, "coherence_length_nm": 140, "sommerfeld_coefficient_with_phonon_enhancement_mJ_per_K2_per_mol_of_formula_units": 6.1, "states_of_both_spins_at_fermi_level_per_eV_per_atom": 0.26, "plasma_energy_eV": 6.8, "root_mean_square_fermi_speed_1e6_m_per_s": 0.89, "coupling_weighted_logarithmic_mean_phonon_energy_meV": 24, "coupling_weighted_root_mean_square_phonon_energy_meV": 42, "lambda_times_mean_square_phonon_energy_meV2": 1200, "phonon_energy_below_which_half_of_lambda_lies_meV": 18, "highest_phonon_energy_meV": 88}, "structure": {"cell": {"a": 3.192, "b": 4.511, "c": 9.583}, "sites": [["Hf", "2a", 0, 0, 0], ["Ta", "4i", 0, 0, 0.3349], ["C", "2d", 0.5, 0, 0.5], ["C", "4j", 0.5, 0, 0.1702]], "relaxed_in": "r²SCAN", "starting_structure": "a calculated one from the Alexandria database"}, "ground_state": {"method": "r²SCAN", "program": "dft", "energy_above_hull_meV_per_atom": 4, "magnetic_order": "none"}, "notes_on_the_results": {"notes": ["The anisotropic transition temperature is from equations that let the gap vary over the Fermi surface, and follow the density of states away from the Fermi level. At a quarter of that temperature, the middle 90% of the states at the Fermi level have gaps of 0.70 to 0.93 meV, a spread of 29% of their mean.", "With an eighth of the points on the mesh for the Fermi surface, λ comes out 1% lower, and the transition 0.2 K lower. The full mesh's density of states is within 3% of the converged one. The phonons' own mesh wasn't refined. At q = (0, 0.5, 0.5) and q = (0.5, 0, 0.5) in the reciprocal axes of the cell that is given, where a distortion would double the primitive cell, the phonons are merely interpolated, so an instability there could be missed."]}, "run_times": {"this_property": ["r²SCAN single point, 2 runs (6 atoms): 2 s (128 k-points) and 6 s (1,280 k-points) on 4 vCPUs (AMD EPYC 9R45).", "r²SCAN relaxation, 2 runs (6 atoms, 5 steps): 12 s (1,280 k-points) and 16 s (540 k-points) on 4 vCPUs.", "r²SCAN DFPT electron–phonon coupling with its ground state, Boltzmann resistivity and Eliashberg equations (6 atoms, 432 k-points, 16-point q-mesh, 8,192-point fine k- and q-mesh): 40 min on 60 vCPUs (AMD EPYC).", "Together these used 40 vCPU-hours."]}}